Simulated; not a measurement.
{"material": "amorphous Ge₃₁Si₁₃In₁₂Se₄₄", "nominal_atomic_percent": {"Ge": 31.0, "In": 12.0, "Se": 44.0, "Si": 13.0}, "how_its_cells_were_made": "A learned potential (a NEP) cooled 6 melts of about 100 atoms (starting temperature 1200 K) at 0.7 K/ps, under 0.3 GPa, and another, PET-MAD, annealed them. VASP, in r²SCAN+rVV10 without spin, then relaxed each glass's atoms and volume at 0 K. The melts were cooled under a load, which was chosen to bring six trial glasses near their measured densities. So fast a quench leaves more disorder than a real glass has, and the composition may really crystallise or unmix.", "cell": "Number 3 of 6. One cell's values scatter about the glass's.", "atoms_in_the_cell": {"Ge": 31, "In": 12, "Se": 44, "Si": 13}, "structure": {"method": "A learned potential's quench, last relaxed in r²SCAN+rVV10 by our DFT code.", "cubic_cell_side_angstrom": 13.755, "positions_angstrom": {"Ge": [[11.9, 5.17, 13.62], [3.9, 13.42, 1.95], [3.72, 6.53, 5.12], [1.03, 8.0, 8.31], [4.88, 11.78, 0.25], [3.79, 11.54, 11.75], [0.84, 8.4, 13.48], [5.46, 10.33, 8.67], [12.85, 0.78, 7.31], [4.79, 9.28, 1.1], [1.49, 10.36, 12.03], [1.69, 3.06, 4.96], [4.09, 12.44, 9.31], [13.65, 6.74, 3.5], [6.72, 3.56, 1.45], [5.85, 6.13, 8.51], [1.97, 5.41, 3.78], [4.01, 0.91, 7.91], [11.09, 3.18, 12.35], [3.05, 7.63, 0.29], [12.81, 2.7, 5.58], [0.79, 10.15, 9.65], [13.61, 8.85, 2.01], [2.33, 2.3, 9.17], [9.23, 0.17, 5.44], [5.87, 6.83, 3.99], [3.43, 5.7, 1.77], [12.51, 4.89, 2.21], [4.68, 2.04, 1.03], [13.49, 6.54, 12.26], [4.13, 3.05, 10.69]], "In": [[6.25, 3.82, 5.54], [8.1, 10.37, 11.69], [1.07, 1.0, 12.79], [10.28, 4.38, 3.59], [7.42, 0.82, 12.43], [7.02, 5.25, 12.2], [0.4, 0.19, 9.79], [0.29, 12.66, 3.12], [12.08, 6.92, 5.91], [10.34, 8.75, 8.26], [12.15, 5.23, 8.79], [10.84, 9.52, 2.04]], "Se": [[7.74, 1.0, 9.89], [8.7, 11.24, 9.28], [10.51, 10.19, 12.88], [7.65, 10.1, 3.1], [2.75, 3.72, 0.48], [5.98, 13.35, 3.28], [9.96, 6.61, 13.71], [11.48, 1.67, 3.81], [7.3, 12.15, 13.6], [8.18, 7.84, 10.66], [4.8, 1.33, 12.31], [10.75, 13.67, 11.47], [11.46, 12.23, 2.48], [10.63, 10.12, 5.36], [7.61, 12.22, 6.2], [7.91, 3.12, 3.55], [1.75, 4.78, 8.88], [1.9, 11.94, 8.4], [12.33, 11.1, 9.47], [13.19, 3.02, 10.93], [0.97, 9.13, 6.06], [4.31, 2.85, 3.83], [1.22, 1.62, 2.87], [6.63, 7.71, 0.51], [12.0, 7.66, 10.72], [13.14, 12.54, 5.83], [3.15, 13.65, 5.85], [5.32, 9.74, 11.12], [4.24, 4.97, 6.89], [9.73, 4.71, 10.43], [3.95, 6.67, 11.96], [1.59, 10.38, 2.62], [6.21, 1.41, 6.7], [7.94, 5.28, 7.07], [12.3, 1.44, 0.33], [13.64, 11.92, 13.0], [9.61, 6.98, 4.02], [6.13, 3.88, 9.68], [8.56, 2.7, 0.09], [7.54, 8.71, 6.7], [10.96, 4.16, 6.2], [4.42, 10.32, 5.06], [10.39, 0.68, 7.73], [3.62, 8.47, 8.33]], "Si": [[2.99, 4.61, 12.09], [5.86, 5.9, 1.78], [8.34, 10.33, 5.27], [11.06, 12.35, 4.76], [12.94, 2.49, 2.22], [7.83, 6.85, 5.37], [9.46, 13.35, 9.6], [0.9, 4.79, 11.03], [4.93, 0.86, 4.83], [3.19, 8.66, 6.07], [9.99, 6.71, 11.43], [11.78, 11.6, 11.67], [5.57, 9.16, 3.42]]}}, "density": {"method": "The volume that VASP's r²SCAN+rVV10 gave after the learned potential's quench.", "known_error": "It was about 4% under the measured density in 32 chalcogenide glasses and films.", "g_per_cm3": 4.77}, "thermal_conductivity": {"method": "Calculated by the harmonic theory of Allen and Feldman, in r²SCAN+rVV10 without spin, by our plane-wave PAW DFT code. That relaxed the cell's atoms again at its volume, to 0.003 eV/Å, and found its force constants by perturbation theory, at 300 eV and Γ. They were interpolated to 4×4×4 wavevectors. The long-ranged forces of the Born charges are left out in this cell, and the levels there are smeared by 0.05 eV. A mode's diffusivity sums its couplings to the others by the heat flux, and we gave that sum's delta function a Gaussian's standard deviation of 0.44 meV, which is four spacings of the lower half of the modes. The modes have Bose–Einstein statistics, and the structure is frozen at every temperature. Anharmonicity, the long free paths of sound waves, any electrons' heat and a film's interfaces are left out.", "known_error": "It usually reads low, and it failed its check on changes. For about 35 chalcogenide glasses and films at room temperature, it gave a median of about 0.75 of the measured value, and 0.6 to 1.15 for eight in ten. Most bulk selenides read about 0.7, as did Ge₂Sb₂Te₅, the best-measured film, while one laboratory's films and two Te-rich glasses mostly read high. It followed the changes among bulk Ge–Ga–Se glasses, but among like tellurides it did worse than assuming none. Other temperatures are unchecked, and many such glasses soften or crystallise below 600 K.", "at_300_k_w_per_m_k": 0.201, "along_x_y_and_z_at_300_k_w_per_m_k": [0.188, 0.21, 0.204], "by_temperature_w_per_m_k": {"100 K": 0.178, "150 K": 0.191, "200 K": 0.196, "250 K": 0.199, "300 K": 0.201, "400 K": 0.202, "500 K": 0.203, "600 K": 0.203}, "notes_on_the_results": {"cautions": ["Its response to a field was very uneven, or off by over 10% by the program's estimate, so it was run again without the field."]}}, "run_times": ["r²SCAN+rVV10 relaxation, perturbation theory with a field and Allen–Feldman sums in our DFT code (100 atoms): 842 s on 16 vCPUs (AMD EPYC).", "r²SCAN+rVV10 relaxation, perturbation theory and Allen–Feldman sums in our DFT code (100 atoms): 724 s on 16 vCPUs (AMD EPYC)."]}